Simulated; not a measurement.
{"material": "amorphous Nb₂₉Ta₂₆Ti₁₄Te₃₁ oxide", "family": "optical oxide films and glasses", "design": {"base": "Nb", "second": "Ti", "second_percent": 14, "third": "Ta", "third_percent": 26, "fourth": "Te", "fourth_percent": 31}, "nominal_atomic_percent": {"Nb": 8.85, "O": 69.47, "Ta": 7.94, "Te": 9.47, "Ti": 4.27}, "method": "One cell of this glass, which learned potentials quenched from the melt and DFT then relaxed. One cell's values scatter about the glass's. Springs kept the hot anions from pairing. So fast a quench leaves more disorder than a real glass has, and the composition may really crystallise or unmix. VASP then calculated the cells in r²SCAN+rVV10 at one k-point, without spin. A cell counts as relaxed if no force is over 0.15 eV/Å. A learned potential proposes how the ions follow a strain or a field, and directions in which it slides are pinned. That can leave one cell's modulus a fifth too high. The moduli are Voigt's averages, an upper bound. Neighbours are counted within 1.32 times the cation's usual distance to its three nearest anions, and their means are over the cations. The mean bond length averages each kind of bond's median. The formation energy is from the elements' crystals and molecules, whose runs had their own cutoff and k-meshes, with no correction. The electrons' responses are plain r²SCAN's. The spectrum is of independent electrons on a finer mesh, with the empty bands raised by HSE06's shift. Tauc's line is fitted where α is 30,000 to 200,000 per cm, and no gap is given where it ends well below the cells' lowest transitions. The index is at 633 nm, from ε∞ in a finite field, with that spectrum's dispersion.", "check_against_measurements": {"summary": "Against measurements on dense films and bulk glasses of oxides and oxynitrides, this method's mean error, and its root-mean-square error in a change, were: density 1% low and 5% (45 cases); Young's modulus 18% low and 21% (29 cases); index 1% high and 3% (34 cases); dielectric constant κ 3% low and 37% (76 cases); Tauc gap 13% low and 23% (31 cases, and 1 with no value). Over amorphous materials of all sorts, they were 1% high and 2% for 50 bond lengths, and 1% high and 13% for 53 coordination numbers. No formation energy or thermal conductivity was compared.", "properties": {"density": {"bar": "met", "least_change_taken_as_resolved": "12%"}, "Young's modulus": {"bar": "missed, with an error in a change of 21% (23% among films), against a bar of 11% and 64% for predicting no change", "least_change_taken_as_resolved": "26%"}, "refractive index": {"bar": "missed, with an error in a change of 4.1% among films, against a bar of 3.5% and 19% for predicting no change", "least_change_taken_as_resolved": "7%"}, "dielectric constant κ": {"bar": "missed, with an error in a change of 37% (45% among films), against a bar of 15% and 90% for predicting no change", "least_change_taken_as_resolved": "57%"}, "Tauc gap": {"bar": "missed, with an error in a change of 23%, against a bar of 9% and 39% for predicting no change", "least_change_taken_as_resolved": "26%"}, "mean bond length": {"bar": "missed, with an error in a change of 2.7% among films, against a bar of 2% and 22% for predicting no change", "least_change_taken_as_resolved": "4%"}, "mean coordination number": {"bar": "missed, with an error in a change of 13% (15% among films), against a bar of 10% and 69% for predicting no change", "least_change_taken_as_resolved": "17%"}}}, "atoms_in_the_cell": {"Nb": 8, "O": 68, "Ta": 8, "Te": 9, "Ti": 5}, "density_g_per_cm3": 5.535, "youngs_modulus_gpa": 65.307, "mean_coordination": 5.133, "mean_bond_length_angstrom": 1.948, "formation_energy_ev_per_atom": -2.481, "static_dielectric_constant": 18.891, "refractive_index": 2.159, "tauc_gap_ev": 4.183, "bulk_modulus_gpa": 43.578, "shear_modulus_gpa": 26.118, "electronic_dielectric_constant": 4.427, "hse06_gap_between_levels_at_gamma_ev": 4.16, "failures": [], "structure_from_the_learned_potential": {"cubic_cell_side_angstrom": 11.195, "positions_angstrom": {"Nb": [[8.663, 9.784, 0.566], [10.007, 8.362, 8.386], [5.034, 3.02, 0.621], [2.448, 7.923, 1.142], [2.956, 5.113, 10.044], [9.544, 0.324, 6.747], [6.446, 6.043, 0.353], [5.434, 10.936, 4.532]], "O": [[1.841, 2.265, 5.021], [7.984, 0.074, 10.947], [9.488, 8.821, 10.432], [1.47, 7.208, 4.564], [10.378, 6.642, 9.299], [2.99, 6.775, 10.737], [5.91, 5.946, 6.776], [4.858, 4.862, 11.077], [2.535, 6.287, 2.028], [4.238, 4.923, 3.89], [9.07, 9.888, 7.658], [5.839, 7.354, 10.335], [9.949, 4.408, 3.736], [9.069, 4.263, 8.121], [2.014, 8.846, 2.691], [4.654, 0.05, 7.831], [0.457, 4.963, 5.975], [9.81, 4.139, 10.583], [0.558, 2.288, 0.373], [6.243, 8.809, 3.739], [2.984, 5.685, 5.913], [4.46, 1.403, 4.619], [9.371, 11.002, 4.846], [6.836, 10.452, 5.684], [8.196, 2.31, 3.684], [4.416, 5.935, 8.712], [6.865, 4.27, 1.346], [8.344, 1.658, 7.418], [8.727, 5.503, 5.887], [2.44, 1.328, 9.464], [8.841, 9.462, 2.518], [1.768, 10.75, 11.177], [3.847, 10.349, 3.547], [1.656, 10.607, 4.761], [4.136, 9.714, 5.814], [8.122, 7.278, 8.445], [8.552, 8.062, 4.969], [6.956, 5.236, 9.481], [3.106, 3.321, 0.04], [1.162, 4.757, 10.509], [0.286, 9.357, 8.97], [2.255, 1.191, 2.281], [6.575, 2.099, 11.078], [3.223, 3.843, 8.329], [4.902, 3.411, 6.2], [5.068, 2.229, 9.114], [6.692, 4.056, 4.107], [5.676, 6.765, 1.972], [4.892, 2.808, 2.416], [3.97, 7.515, 4.039], [5.443, 10.64, 10.279], [11.046, 1.937, 3.486], [6.837, 9.085, 0.828], [8.172, 6.029, 3.113], [10.829, 7.62, 6.858], [4.181, 1.19, 0.481], [1.851, 6.088, 8.326], [1.44, 4.475, 3.551], [6.73, 11.149, 3.239], [10.407, 10.672, 0.737], [5.517, 8.544, 7.838], [10.047, 2.78, 5.916], [4.01, 8.96, 0.647], [0.776, 8.157, 0.358], [8.291, 6.307, 0.126], [2.34, 8.299, 6.513], [11.176, 0.566, 7.219], [9.356, 3.005, 1.571]], "Ta": [[8.08, 9.683, 4.231], [2.298, 1.358, 0.286], [8.937, 5.506, 9.591], [1.277, 6.587, 6.691], [2.59, 8.963, 4.59], [0.338, 3.438, 4.741], [6.253, 6.862, 8.502], [4.276, 4.965, 7.022]], "Te": [[6.564, 0.885, 9.601], [9.567, 6.306, 4.423], [8.399, 3.527, 6.535], [3.881, 9.48, 7.717], [11.16, 4.048, 0.692], [3.527, 1.816, 8.029], [9.47, 1.398, 2.649], [5.803, 6.955, 3.857], [5.331, 10.238, 0.994]], "Ti": [[8.054, 4.08, 2.796], [2.57, 0.849, 3.991], [5.071, 3.377, 4.238], [2.574, 5.844, 3.799], [0.281, 9.733, 10.807]]}}, "structure_relaxed_by_dft": {"cubic_cell_side_angstrom": 11.187, "positions_angstrom": {"Nb": [[8.649, 9.784, 0.552], [9.993, 8.367, 8.39], [5.079, 3.032, 0.636], [2.417, 7.945, 1.135], [2.986, 5.121, 10.061], [9.529, 0.365, 6.756], [6.471, 6.054, 0.36], [5.424, 10.898, 4.539]], "O": [[1.832, 2.27, 5.041], [7.913, 0.069, 10.925], [9.424, 8.818, 10.388], [1.46, 7.185, 4.553], [10.425, 6.661, 9.342], [2.971, 6.797, 10.713], [5.889, 5.93, 6.772], [4.875, 4.872, 11.077], [2.483, 6.291, 1.999], [4.203, 4.865, 3.84], [9.078, 9.916, 7.657], [5.876, 7.347, 10.329], [9.919, 4.398, 3.728], [9.149, 4.299, 8.09], [1.982, 8.84, 2.697], [4.517, 0.007, 7.79], [0.444, 4.951, 5.959], [9.859, 4.114, 10.551], [0.574, 2.317, 0.429], [6.248, 8.783, 3.758], [2.986, 5.699, 5.875], [4.446, 1.381, 4.641], [9.374, 11.007, 4.859], [6.851, 10.447, 5.691], [8.179, 2.293, 3.654], [4.445, 5.922, 8.728], [6.847, 4.255, 1.338], [8.333, 1.701, 7.46], [8.713, 5.498, 5.848], [2.376, 1.366, 9.496], [8.838, 9.51, 2.509], [1.815, 10.744, 0.029], [3.833, 10.33, 3.555], [1.659, 10.591, 4.785], [4.179, 9.583, 5.81], [8.155, 7.248, 8.435], [8.576, 8.053, 4.944], [6.99, 5.216, 9.479], [3.134, 3.333, 0.089], [1.184, 4.76, 10.531], [0.285, 9.381, 8.958], [2.282, 1.205, 2.307], [6.578, 2.135, 10.978], [3.206, 3.826, 8.343], [4.873, 3.413, 6.198], [5.011, 2.16, 9.073], [6.682, 4.063, 4.113], [5.673, 6.76, 1.979], [4.96, 2.756, 2.429], [3.955, 7.485, 3.995], [5.42, 10.611, 10.256], [11.032, 1.937, 3.463], [6.828, 9.072, 0.843], [8.148, 6.024, 3.11], [10.801, 7.589, 6.87], [4.208, 1.202, 0.483], [1.9, 6.066, 8.294], [1.405, 4.45, 3.521], [6.698, 11.138, 3.241], [10.381, 10.719, 0.675], [5.573, 8.537, 7.846], [9.991, 2.778, 5.894], [4.023, 8.937, 0.669], [0.746, 8.194, 0.347], [8.327, 6.288, 0.143], [2.284, 8.314, 6.511], [11.161, 0.622, 7.23], [9.342, 3.024, 1.562]], "Ta": [[8.089, 9.69, 4.243], [2.32, 1.393, 0.322], [8.982, 5.513, 9.591], [1.268, 6.578, 6.671], [2.585, 8.936, 4.589], [0.319, 3.42, 4.737], [6.273, 6.827, 8.485], [4.233, 4.954, 7.03]], "Te": [[6.536, 0.855, 9.568], [9.559, 6.302, 4.396], [8.381, 3.553, 6.566], [3.896, 9.396, 7.714], [11.173, 4.082, 0.693], [3.444, 1.807, 8.038], [9.468, 1.41, 2.611], [5.79, 6.944, 3.858], [5.328, 10.225, 0.979]], "Ti": [[8.057, 4.066, 2.802], [2.565, 0.844, 4.022], [5.073, 3.353, 4.236], [2.56, 5.812, 3.762], [0.317, 9.794, 10.782]]}}, "run_times": ["melt and quench on the learned potential PET-MAD-S 1.6 (with VASP's single points, to correct its pressure), 6 runs (98 to 102 atoms): 6,983 to 10,929 s each on 4 vCPUs (AMD EPYC, Intel Xeon).", "r²SCAN+rVV10 relaxation in VASP, 6 runs (98 to 102 atoms): 693 to 5,719 s each on 16 vCPUs (AMD EPYC, Intel Xeon).", "r²SCAN response to a field in VASP, 4 runs (98 to 102 atoms): 1,352 to 3,271 s each on 16 vCPUs (AMD EPYC, Intel Xeon).", "r²SCAN+rVV10 force constants in VASP, 4 runs (98 to 102 atoms): 639 to 999 s each on 16 vCPUs (AMD EPYC, Intel Xeon).", "r²SCAN+rVV10 elastic constants in VASP, 6 runs (98 to 102 atoms): 1,157 to 1,845 s each on 16 vCPUs (AMD EPYC).", "HSE06 levels in VASP, 4 runs (98 to 102 atoms): 245 to 295 s each on 16 vCPUs (AMD EPYC, Intel Xeon).", "r²SCAN optical spectrum in VASP, 4 runs (98 to 102 atoms): 737 to 1,190 s each on 16 vCPUs (AMD EPYC, Intel Xeon).", "r²SCAN response to a field in VASP (again, by damped steps, as the Born charges had missed their sum rule), 3 runs (98 to 102 atoms): 2,145 to 5,924 s each on 16 vCPUs (AMD EPYC, Intel Xeon)."]}